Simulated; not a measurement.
{"formula": "Ta3Si", "space_group": "Pnma", "property": "optical response and colour of a metal", "method": {"name": "r²SCAN", "program": "dft", "known_error": "In our tests on 21 metals, its reflectance near 633 nm missed the measured one by 4 percentage points in the median, but by 19 to 28 in copper, TiN and AuAl₂, and in an earlier test by 38 in VN."}, "notes": ["The spectrum is that of independent particles, without local fields or spin–orbit coupling. The free electrons' damping isn't calculated, but taken as 0.1 eV. The transitions between bands are smeared by 0.1 eV, and their lifetimes, which would smooth peaks and dips, are left out.", "A reflectance is a flat surface's at normal incidence, and the colour is that of its mirror reflection in daylight. They and ε are means over polarisations. The film is free-standing and has that mean ε, and the sunlight is AM1.5G. The sphere is far smaller than the wavelength, and a value for a range is a mean over photon energy.", "The lowest plasmon is taken as the first energy at which ε₁ rises through zero with an ε₂ under 2, or under 5 if that zero is sharp. The strongest peak of energy loss can lie far higher. Over 8 eV ε₁ often grazes zero, so the plasmon can be many eV wide, and another zero could have counted. Its energy hasn't been tested against measurement."], "structure": {"cell": {"a": 6.116, "b": 8.252, "c": 5.341}, "sites": [["Ta", "4c", 0.0205, 0.25, 0.1259], ["Ta", "8d", 0.2113, 0.0371, 0.6255], ["Si", "4c", 0.4025, 0.25, 0.9034]], "relaxed_in": "r²SCAN", "starting_structure": "a calculated one from the Alexandria database"}, "values": {"unscreened_plasma_energy_of_free_electrons_eV": 2.39, "least_unscreened_plasma_energy_over_polarisations_eV": 1.92, "polarisation_of_plasmon_and_onset": "along a", "lowest_plasmon_eV": 21.04, "interband_onset_eV": null, "reflectance_percent": {"450 nm": 52, "550 nm": 54, "633 nm": 54, "650 nm": 54}, "permittivity_at_633_nm": {"ε1": 5.7, "ε2": 24}, "interband_ε2": {"0.5 eV": 70, "0.75 eV": 52, "1 eV": 47, "1.25 eV": 36, "1.5 eV": 29, "2 eV": 24, "3 eV": 19, "5 eV": 12}, "colour_CIELAB": {"L*": 78, "a*": -1, "b*": 2, "C*": 2}, "sunlight_absorbed_by_an_opaque_piece_percent": 42, "daylight_through_a_10_nm_film_percent": 18, "width_of_hyperbolic_range_eV": 0.0, "absorption_of_a_small_sphere_in_water_um2_per_um3": {"400 to 700 nm": 11, "700 to 1350 nm": 4.3}, "mean_interband_ε2_from_800_to_2500_nm": 45}, "ground_state": {"method": "r²SCAN", "program": "dft", "energy_above_hull_meV_per_atom": 96, "magnetic_order": "none"}, "notes_on_the_results": {"notes": ["The free electrons' plasma energy is 2.39 eV (2.8 along a, 2.4 along b and 1.9 along c). The plasmon is given for light polarised along a, where the crystal conducts best. That polarisation's ε₁ first rises through zero at 1.06 eV, but with an ε₂ of 34 that is too damped to count as a plasmon. The lowest zero that is sharp, or has little loss, is the plasmon at 21.04 eV.", "For light polarised along a, the ε₂ of the transitions between bands is already over 1 at 0.3 eV, the lowest energy that is looked at, so no onset is given. A clear window, in which it stays under 1 just above the plasmon, is looked for only where the plasmon lies under 5 eV.", "At 633 nm, depending on the polarisation, it reflects 53% along a, 52% along b and 56% along c, a contrast of 4 points.", "The absorption of a small sphere of it in water has no strong, clear peak between 0.5 and 5 eV, but rises to 44 μm² per μm³ by 5 eV. The sphere's plasmon needs ε₁ near −3.5 and a small ε₂.", "From 0.3 eV, the lowest energy that is looked at, to 1.05 eV, ε₁ is negative for one polarisation and positive for another, and that is the widest of several such stretches. But to count as hyperbolic it has to be larger in size than ε₂ in both, and no such range is 0.05 eV wide. Within that stretch it comes nearest at 0.51 eV, where ε is −24 + 67i along a, −4.8 + 84i along b and 24 + 68i along c.", "The remaining notes are on the crystal's structure and ground state.", "The crystal lies 96 meV per atom above another structure of this formula, one from the Materials Project in space group P4_2/n."]}, "run_times": {"this_property": ["r²SCAN single point with independent-particle optics (16 atoms, 240 k-points, 120-point k-mesh for the optics, 228 bands, k·p interpolation between the k-points): 62 s on 16 vCPUs (AMD EPYC)."]}}